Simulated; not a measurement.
{"formula": "Sr2Pb2DyCu3O8", "space_group": "P4/mmm", "property": "band gap", "method": {"name": "HSE06, without phonons or spin–orbit coupling", "program": "our DFT code", "known_error": "In our tests on nine magnetic oxides of copper, HSE06's gap was always wider than the measured one, by 1.4 eV on average."}, "notes": ["Whether the gap is direct is judged in the zone of the magnetic cell, which is twice as large as the crystal's primitive cell and folds its bands.", "Spin–orbit coupling, which is left out, may narrow this gap.", "In our tests on 186 insulators with lead, it took 0.3 eV off the gap in the median, and up to 1.4.", "Real 4f levels can lie within the gap, and absorb light below it.", "The gap with spin–orbit coupling isn't calculated, since our PAW files with 4f electrons in the core are only scalar-relativistic.", "The remaining notes are on the crystal's structure and ground state.", "Dy is calculated as trivalent, with its 4f electrons held in the core, so their moment and levels are left out. Its PAW file is pslibrary's, regenerated with an added f projector that was set by agreement with VASP.", "r²SCAN binds monovalent Cu in oxides too weakly against divalent Cu and the metal, by about 0.1 eV for each Cu atom in our test against measurement. So it makes Cu₂O unstable against CuO and Cu, though the real one is stable.", "r²SCAN can choose the wrong magnetic order, or give one to a crystal that really has none."], "structure": {"cell": {"a": 3.797, "c": 15.791}, "sites": [["Sr", "2g", 0, 0, 0.2201], ["Pb", "2h", 0.5, 0.5, 0.3869], ["Dy", "1a", 0, 0, 0], ["Cu", "1b", 0, 0, 0.5], ["Cu", "2h", 0.5, 0.5, 0.1026], ["O", "2g", 0, 0, 0.3833], ["O", "2h", 0.5, 0.5, 0.2504], ["O", "4i", 0, 0.5, 0.0916]], "relaxed_in": "r²SCAN", "starting_structure": "a calculated one from the Materials Project"}, "values": {"band_gap_eV": 2.21, "gap_type": "direct", "least_direct_gap_eV": 2.21, "band_gap_with_spin_orbit_eV": null, "sizes_of_the_largest_moments_within_atomic_spheres_μB": {"Cu": 0.67}}, "ground_state": {"method": "r²SCAN", "program": "our DFT code", "energy_above_hull_meV_per_atom": 13, "band_gap_eV": 0.49, "magnetic_order_without_4f_moments": "antiferromagnetic"}, "run_times": {"this_property": ["Our DFT code, HSE06 single point with band energies (32 atoms, 16 k-points, bands at 3 k-points, spin-polarised): 8.9 min on 16 vCPUs (Intel Xeon)."]}}